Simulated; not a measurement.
{"formula": "Sc2(SeO3)3", "space_group": "P6_3/m", "property": "point defect", "of": {"defect": "Cl on O's site", "site": ["O", "12i", 0.1678, 0.7489, 0.5783]}, "method": {"name": "r²SCAN supercell at one k-point, searched from several starting structures in PBEsol, corrected for its size, and set against HSE06's band edges", "program": "VASP 6.6.1, with our DFT code for the band edges and the permittivity, and pydefect 0.10.1 for the correction"}, "notes": ["Charges from +1 to −1 were calculated, in a supercell of 84 atoms whose images lie 11.2 Å apart. There, at one mean-value k-point, away from Γ, VASP relaxed twelve defect structures with PBEsol, and then, with r²SCAN, the best at each charge that the defect held. A relaxation stops, often at its first step in the second functional, once it is predicted to gain under 4 meV more in the first or 8 meV in the second, and that gain is counted. One that runs out of steps may have up to 50 meV left. The size correction (after Kumagai and Oba) uses a static permittivity of 7.5 to 9.1 by axis. Of two sites it is on the one that is lowest at a charge of +1, by 0.58 eV in PBEsol. Its other charges were started only there, and on another site its levels may differ.", "Only the nearest neighbours are listed, so longer bonds may be left out.", "The remaining notes are on the crystal's structure and ground state.", "The gap in r²SCAN is typically 20 to 30% too narrow, by our tests."], "caution": "Some of these results are doubtful; see the notes after them.", "values": {"stable_charges": null, "transition_levels": null, "formation_energy_with_fermi_level_at_valence_band_top_eV": null, "formation_energy_with_fermi_level_in_mid_gap_eV": null}, "structure": {"cell": {"a": 8.187, "c": 7.671}, "sites": [["Sc", "4f", "1/3", "2/3", 0.0449], ["Se", "6h", 0.3018, 0.0319, 0.25], ["O", "6h", 0.1275, 0.509, 0.25], ["O", "12i", 0.1678, 0.7489, 0.5783]], "relaxed_in": "r²SCAN", "starting_structure": "a measured one from the Crystallography Open Database"}, "ground_state": {"method": "r²SCAN", "program": "our DFT code", "energy_above_hull_meV_per_atom": 0, "magnetic_order": "none"}, "notes_on_the_results": {"notes": ["The band edges are HSE06's, by our DFT code, 5.7 eV apart. Aligned by the mean electrostatic potential, HSE06's valence-band top lies 0.63 eV below r²SCAN's, and its conduction-band bottom 0.58 eV above r²SCAN's, whose gap is 4.50 eV with the supercell's settings. Unless it is said below, a deep level stays put while those edges move, so its depth changes by that edge's shift.", "The defect's levels aren't settled, since at a charge of −1 the whole cell rearranged. Started from the same rearrangement, the perfect supercell gains nothing that matters in PBEsol, so the rearrangement is the defect's own, and reaches too far for this cell.", "The study goes on without counting those runs of the defect, so none of the numbers below is settled. As the Fermi level rises through the gap, the defect's charge goes from +1 to 0, then −1. (+1/0) lies 3.08 eV above the valence-band top and 2.64 eV below the conduction-band bottom. (0/−1) lies 3.75 eV above the valence-band top and 1.96 eV below the conduction-band bottom. A missing state could only deepen the donor level.", "At a charge of +1, it has 1 Se at 2.38 Å and 1 Sc at 2.64 Å, where O had 1 Se at 1.68 Å and 1 Sc at 2.02 Å, and lies 0.6 Å off the site, and one Se atom has moved 0.8 Å away from the defect's site. At a charge of 0, with one unpaired electron and 58% of the atoms' spin on one Se, it has 1 Sc at 2.42 Å and 2 Se at 2.77 to 2.89 Å, where O had 1 Se at 1.68 Å and 1 Sc at 2.02 Å, and lies 0.7 Å off the site, and one Se atom has moved 1.0 Å away from the defect's site. At a charge of −1, it has 1 Sc at 2.49 Å, 2 Se at 2.74 Å and 2 O at 2.91 Å, where O had 1 Se at 1.68 Å, 1 Sc at 2.02 Å and 1 O at 2.94 Å, and lies 1.1 Å off the site, and one O atom has moved 1.1 Å away from the defect's site.", "Formation energy, not settled: 1.86 eV with the Fermi level in mid-gap (−0.99 eV at the valence-band top and 0.12 eV at the conduction-band bottom), under the conditions of growth that favour the defect most, with chemical potentials, counted from the elements at 0 K, of −1.20 eV for Cl and −1.28 eV for O, in equilibrium with Cl₂ gas at 1000 K and 1 bar, elemental Se and solid Sc₂O₂(SeO₃) from OQMD. Where the energy is below zero, the defect would form until it had moved the Fermi level.", "At a charge of 0 the defect can capture a hole from the valence-band top, which frees 3.08 eV. Its luminescence isn't settled, since its levels aren't, so these numbers are only for information. The atoms then move, by 6.0 amu^½ Å in mass-weighted distance, and give 1.57 eV to phonons, so the emission peaks at 1.50 eV. Of that relaxation, 0.33 eV is the correction for the cell's size, mostly for the ions' polarisation beyond it. The motion and its forces are only those within the cell. By the forces that set off that motion, the phonons' mean energy is 49 meV, and so the Huang–Rhys factor is 32. That makes the band 0.65 eV wide at half its height in the cold, and 0.76 eV at 300 K. The two states' parabolas cross 0.36 eV up, which is the classical barrier to capture without light. Any error in HSE06's gap passes into these energies.", "At a charge of −1 at least one starting structure didn't settle, or rearranged the whole cell, and is left out.", "These further numbers aren't settled. Another state at a charge of −1 isn't counted, since the whole cell rearranged. If it is counted, then by r²SCAN's own states, at +1, 0 and −1, (0/−1) lies 2.49 eV below the conduction-band bottom."], "on_the_method": {"known_error": "Twenty donors' levels were 0.15 eV from measured ones on average, but the seven deeper than 0.1 eV were 0.4 off and the worst 1.4; formation energies were 0.5 eV off for Schottky and Frenkel pairs, nearly all in halides, and a like calculation of neutral oxygen vacancies was 0.8 eV off."}}, "run_times": {"this_property": ["Our DFT code, r²SCAN single point (28 atoms, 3×3×3 k-mesh): 9 s on 4 vCPUs (Intel Xeon 6975P-C).", "Our DFT code, HSE06 single point with band energies (28 atoms, 3×3×3 k-mesh, bands at 1 k-point): 2.0 min on 16 vCPUs (Intel Xeon).", "Our DFT code, r²SCAN single point with band energies (28 atoms, 4×4×4 k-mesh, bands at 4 k-points): 30 s on 4 vCPUs (Intel Xeon).", "Our DFT code, r²SCAN DFPT Γ-point phonons, permittivity and Born charges with their ground state (28 atoms, 3×3×3 k-mesh, further k-points of its own for the field's response): 78 s on 16 vCPUs (AMD EPYC).", "pydefect, finite-size charge corrections, 14 runs: 2 to 3 s each on 4 vCPUs (AMD EPYC), summing to 35 s.", "Its runs, timed or not, include those on the perfect crystal, and any on an element, but not those behind its hull of competing phases."]}}